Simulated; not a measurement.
{"formula": "KPbAsCl6", "space_group": "P312", "property": "Bader charges", "method": {"name": "r²SCAN+rVV10, with Bader's analysis of the density", "program": "our DFT code", "known_error": "In our tests on over 100 crystals, our DFT code's and VASP's mean charges of an element differed by 0.01 e in the median, and by about 0.3 e at most, in perchlorates, where our DFT code's match a calculation with all the electrons."}, "notes": ["A Bader charge is not an oxidation state: in a salt it's usually smaller, and in an alloy it also counts how the atoms share the space.", "Our own script averages the atoms' charges, and gives any maximum of the density on a bond between two like atoms of a non-metal or metalloid to those atoms.", "The values leave out spin–orbit coupling.", "The remaining notes are on the crystal's structure and ground state.", "Without spin–orbit coupling, the gap in r²SCAN+rVV10 of a halide of Tl or Pb is typically about 10% too narrow.", "With spin–orbit coupling a gap in r²SCAN+rVV10 is usually too narrow, so it needn't be nearer the real one than the gap without."], "structure": {"cell": {"a": 7.035, "c": 6.404}, "sites": [["K", "1a", 0, 0, 0], ["Pb", "1d", "1/3", "2/3", 0.5], ["As", "1f", "2/3", "1/3", 0.5], ["Cl", "6l", 0.3843, 0.0405, 0.7318]], "relaxed_in": "r²SCAN+rVV10", "starting_structure": "a calculated one from the Alexandria database"}, "values": {"mean_charges_e": {"K": 0.87, "Pb": 1.34, "As": 1.38, "Cl": -0.6}, "mean_basin_volumes_Å3": {"K": 21.8, "Pb": 24.6, "As": 14.0, "Cl": 34.2}}, "ground_state": {"method": "r²SCAN+rVV10", "program": "our DFT code", "energy_above_hull_meV_per_atom": 86, "magnetic_order": "none"}, "notes_on_the_results": {"notes": ["The basins leave out 3% of the cell, where the density is under 0.001 electrons per bohr³."]}, "run_times": {"this_property": ["Our DFT code, r²SCAN+rVV10 single point with Bader charges (9 atoms, 150 k-points): 39 s on 4 vCPUs (Intel Xeon)."]}}